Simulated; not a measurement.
{"formula": "AgSO3F", "space_group": "P2_1", "property": "point defect", "of": {"defect": "Cd on Ag's site", "site": ["Ag", "2a", 0.2076, 0.5253, 0.2227]}, "method": {"name": "DD-RSH-CAM supercell at one k-point, with the atoms held where r²SCAN left them after a search in PBEsol, and corrected for its size", "program": "VASP 6.6.1, with our DFT code for the band gap and the permittivities, and pydefect 0.10.1 for the correction", "known_error": "Seventeen donors' levels were 0.19 eV from measured ones on average, but the six deeper than 0.1 eV were 0.4 off and the worst 1.7."}, "notes": ["Only the nearest neighbours are listed, so longer bonds may be left out.", "In our tests on nine oxides of Zn, Cd or main-group metals, DD-RSH-CAM's gap was always wider than the measured one, by 0.7 eV on average. So this gap may be too wide, and levels may lie nearer one edge or both than is given.", "The remaining notes are on the crystal's structure and ground state.", "r²SCAN puts Cu's and Ag's filled d levels too high, so such a compound's gap is typically 0.8 to 1.5 eV too narrow, and can close."], "caution": "Some of these results are doubtful; see the notes after them.", "structure": {"cell": {"a": 5.402, "b": 8.205, "c": 7.57, "beta": 94.94}, "sites": [["Ag", "2a", 0.2074, 0, 0.1942], ["Ag", "2a", 0.2076, 0.5253, 0.2227], ["S", "2a", 0.2742, 0.2844, 0.6511], ["S", "2a", 0.3231, 0.7619, 0.8228], ["O", "2a", 0.0593, 0.2676, 0.7523], ["O", "2a", 0.2156, 0.6151, 0.8896], ["O", "2a", 0.2201, 0.9144, 0.8791], ["O", "2a", 0.2632, 0.4164, 0.5261], ["O", "2a", 0.4067, 0.2599, 0.1705], ["O", "2a", 0.488, 0.7646, 0.2457], ["F", "2a", 0.2396, 0.7582, 0.6177], ["F", "2a", 0.2587, 0.1233, 0.5315]], "relaxed_in": "r²SCAN", "starting_structure": "a calculated one from the Materials Project"}, "values": {"host_band_gap_eV": 7.38, "stable_charges": [1, -1], "transition_levels": [{"charges": "+1/-1", "above_valence_band_eV": 5.68, "below_conduction_band_eV": 1.69}]}, "ground_state": {"method": "r²SCAN", "program": "our DFT code", "energy_above_hull_meV_per_atom": 0, "magnetic_order": "none"}, "notes_on_the_results": {"notes": ["Charges from +1 to −1 were calculated, in a supercell of 72 atoms whose images lie 9.7 Å apart. There, at one mean-value k-point, away from Γ, VASP relaxed 13 defect structures with PBEsol, and then, with r²SCAN, the best at each charge that the defect held. A relaxation stops, often at its first step in the second functional, once it is predicted to gain under 4 meV more in the first or 8 meV in the second, and that gain is counted. One that runs out of steps may have up to 50 meV left. The size correction (after Kumagai and Oba) uses a static permittivity of 5.6 to 6.3 by axis. Of two sites it is on the one that is lowest at a charge of +1, by 0.02 eV in PBEsol. Its other charges were started only there, and on another site its levels may differ.", "VASP then ran DD-RSH-CAM on three of the defect's structures and on the perfect cell, with the atoms held. Those are the states that were stable in r²SCAN or might become so, and the hybrid hasn't tested any other charge. The valence-band top is the perfect cell's highest level, moved by r²SCAN's step from its k-point to the true top, and the gap of 7.4 eV is DD-RSH-CAM's by our DFT code. DD-RSH-CAM's share of exact exchange falls from 100% at short range to 38% at long range, which is the inverse of the crystal's electronic permittivity, and is half way between at 0.3 Å.", "As the Fermi level rises through the gap, the defect's charge goes from +1 to −1. (+1/−1) lies 5.68 eV above the valence-band top and 1.69 eV below the conduction-band bottom. It takes more than one electron at once (negative U), and there the charge 0 lies 0.16 eV higher.", "Counting from the valence-band top, the study from r²SCAN's energies, in HSE06's gap of 4.4 eV, has (+1/−1) at 3.34 eV. That puts (+1/−1) 1.05 eV below HSE06's conduction-band bottom.", "At a charge of +1, it has 6 O at 2.28 to 2.38 Å, where Ag had 6 O at 2.46 to 2.63 Å. At a charge of −1, it has 4 O at 2.62 to 2.80 Å and 1 Ag at 2.67 Å, where Ag had 6 O at 2.46 to 2.63 Å (of which 2 O are now 3.21 to 3.24 Å away), and lies 0.4 Å off the site, and one O atom has moved 1.2 Å away from the defect's site.", "At a charge of −1, DD-RSH-CAM leaves a force of 1.2 eV/Å, net of any in the perfect cell, on an atom, so that state might gain up to some tenths of an eV by relaxing.", "At a charge of −1 at least one starting structure didn't settle, or rearranged the whole cell, and is left out."]}, "run_times": {"this_property": ["Our DFT code, r²SCAN DFPT permittivity and Born charges with their ground state (24 atoms, 36 k-points, further k-points of its own for the field's response): 67 s on 16 vCPUs (Intel Xeon).", "Our DFT code, RPA@r²SCAN dielectric matrix at one q-point with its ground state (24 atoms, 2 k-points, 1,395 empty bands, 150 eV screening cutoff): 27 s on 16 vCPUs (AMD EPYC).", "Our DFT code, DD-RSH-CAM single point (24 atoms, 36 k-points): 2.6 min on 16 vCPUs (Intel Xeon).", "Our DFT code, DD-RSH-CAM's screened stand-in single point with band energies (24 atoms, 36 k-points, bands at 1 k-point): 4.6 min on 16 vCPUs (Intel Xeon).", "Our DFT code, r²SCAN single point (24 atoms, 36 k-points): 24 s on 4 vCPUs (Intel Xeon 6975P-C).", "Our DFT code, HSE06 single point with band energies (24 atoms, 36 k-points, bands at 1 k-point): 2.5 min on 16 vCPUs (AMD EPYC).", "Our DFT code, r²SCAN single point with band energies (24 atoms, 60 k-points, bands at 4 k-points): 18 s on 4 vCPUs (AMD EPYC 9R45).", "Our DFT code, r²SCAN DFPT Γ-point phonons, permittivity and Born charges with their ground state (24 atoms, 36 k-points, further k-points of its own for the field's response): 7 s on one H100 GPU.", "pydefect, finite-size charge corrections, 14 runs: 2 to 3 s each on 4 vCPUs, summing to 32 s.", "Its runs, timed or not, include those on the perfect crystal, and the semilocal search for the defect's structures."]}}